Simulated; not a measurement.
{"step": "CH3CHC* → CH2CHC* + H*", "face": "IrSi(011)", "about": "Part of a network of reactions for the thermal atomic layer deposition of IrSi on itself. The slab was cut from the crystal at rev-vdW-DF2's lattice (a = 5.556, b = 3.295, c = 6.265 Å), and is 7.4 Å thick, with its lowest 50% of atoms held and Si outermost. In rev-vdW-DF2 it had the lowest surface energy, by only 1 to 3%, of 38 endings of 9 low-index faces that aren't polar, each in its smallest cell, at chemical potentials midway between those of the film's equilibria with its two neighbouring solids. In rev-vdW-DF2's tests of this slab with Cl, CO and an adatom, a finer k-mesh than the energies' moved an energy of adsorption by up to 0.03 eV (1.6%), and more held layers by 0.07 eV (4.1%), where the percentages are of those energies' mean size.", "method": "Plane-wave PAW DFT in our DFT code. rev-vdW-DF2 made the structures and vibrations, from starts that learned potentials proposed, and r²SCAN+rVV10, optB88-vdW and RPBE are single points on those structures. optB88-vdW is close kin to rev-vdW-DF2, so their agreement shows little, and RPBE has no dispersion, so it binds large fragments too weakly. A star marks what is adsorbed. Each fragment is alone in its cell on a clean face, where a film that grows is crowded and rough. Energies are electronic, with no zero-point energy unless they say so. The slab is Ir48Si48, with its lowest 48 atoms held, in a cell of 1.57 nm² by 25 Å, with a dipole correction. Its k-mesh is 2×2 shifted for structures and 2×2 shifted for energies, which are extrapolated from a Gaussian smearing of 0.2 eV. Each energy had a search for lower electronic states. rev-vdW-DF2's also tested for a magnet, and the other methods have spin only where it found one. Wavenumbers are with the slab held still, so by the reduced mass the stretch of a bond to one of its atoms is too low, by up to about half where that atom is much the lighter. Reactants and products are each at their lowest found, and apart, from runs that aren't among those timed here. Atoms count as bonded within 1.22 times the sum of their covalent radii plus 0.1 Å, and hollows of different stacking aren't told apart.", "search": "The learned potential PET-MAD began 18 scans and 40 guesses with the bonds half made, and refined the lowest, which it also tried at 24 other places. Another learned potential climbed from 32 copies of the lowest tops. DFT tried 3 of the lowest paths, and a lower one may exist. Moves between sites and conformers are taken to be faster than the step. One calculator jumped between all these structures, which is the likely cause of any warning on its trajectory's energy.", "known_errors": ["Against 15 barriers of small molecules on Ru, Rh, Ir and NiAl, derived from measurements (three are those of functionals that match molecular beams, one of them RPBE), the mean absolute error was 0.41 eV (46% of the mean size) in rev-vdW-DF2, 0.50 (55%) in r²SCAN+rVV10, 0.35 (39%) in optB88-vdW and 0.16 (18%) in RPBE. On average rev-vdW-DF2 put the 7 from the gas 0.56 eV (77%) too low, the 5 splittings on the surface 0.29 eV (31%) too low and the 3 recombinations 0.28 eV (22%) too high. In rev-vdW-DF2, 29 differences between them of over 0.2 eV (0.87 on average) were 58% off, and 86% had the right sign. So rev-vdW-DF2 missed our pass mark (0.2 eV and 25%, with differences under 50% off and 85% right in sign). RPBE met it. Trends between faces are barely tested. No measured case had a halogen, a precursor or a large ligand, or was on Mo or a silicide.", "A random 162 steps were searched again on PET-MAD alone, about three times as hard and from another seed. In rev-vdW-DF2 its top was over 0.1 eV lower (about 14% of a typical barrier) in 24, and that much higher in 11. Only 10 of the lower ones were converged saddles that lead to the products, and those were at most 0.5 eV lower.", "As a test of the program alone, VASP made r²SCAN+rVV10 single points on the same structures for 1099 steps of smaller fragments without spin. Its barriers differed from our DFT code's by a mean 0.004 eV (0.6% of their mean size), and by at most 0.03."], "outcome": "The top is a saddle that was converged on DFT's forces, with a negative curvature along its mode. DFT relaxations from its two sides gave the structures before and after it. Those could stop at 0.05 eV/Å, so either may be a shelf and no true minimum.", "top_above_the_reactants_eV": {"rev-vdW-DF2": 1.0, "r²SCAN+rVV10": 1.03, "optB88-vdW": 0.97, "RPBE": 1.04, "range": "0.07 eV, 7% of their mean size (0.06 eV without RPBE)"}, "reaction_energy_eV": {"rev-vdW-DF2": -0.01, "r²SCAN+rVV10": -0.14, "optB88-vdW": 0.02, "RPBE": 0.13, "range": "0.27 eV, of values near zero (0.16 eV without RPBE)", "signs": "differ, but only by RPBE's"}, "rates": {"about": "By transition-state theory, at kT/h over the highest in free energy of the top and the two sides, with no tunnelling, diffusion or count of equivalent paths. Where two fragments meet, a constant is per site, and is to be multiplied by both coverages. The adsorbate's atoms vibrate harmonically on a rigid slab, with imaginary modes and those under 50 cm⁻¹ raised to that, which understates the entropy of what is loosely bound.", "°C": [200, 300, 400], "forward": {"rev-vdW-DF2_zero_point_change_to_the_top_eV": -0.13, "rev-vdW-DF2_prefactor_over_the_top_at_300_°C_per_s": "4.0e+12", "log10_rate_constant_per_s": {"rev-vdW-DF2": [3.3, 4.9, 6.1], "r²SCAN+rVV10": [3.0, 4.7, 5.9], "optB88-vdW": [3.6, 5.2, 6.4], "RPBE": [2.9, 4.6, 5.8], "range": [0.7, 0.6, 0.6], "range_without_RPBE": [0.6, 0.5, 0.5]}}, "backward": {"rev-vdW-DF2_zero_point_change_to_the_top_eV": -0.01, "rev-vdW-DF2_prefactor_over_the_top_at_300_°C_per_s": "7.7e+12", "log10_rate_constant_per_s": {"rev-vdW-DF2": [2.2, 4.1, 5.4], "r²SCAN+rVV10": [0.5, 2.7, 4.2], "optB88-vdW": [3.0, 4.7, 6.0], "RPBE": [3.3, 5.0, 6.2], "range": [2.8, 2.3, 2.0], "range_without_RPBE": [2.5, 2.0, 1.8]}}}, "in_rev-vdW-DF2": {"apart": {"CH3CHC*": "C to 2 Ir and 1 Si; C to 1 Si", "CH2CHC*": "C to 2 Ir; C to 1 Si", "H*": "H to 1 Ir"}, "along_the_path": {"before": {"eV_against_the_top_on_the_structures_mesh": -0.65, "parting_C4–H6_Å": 1.1, "bonded": "C to 2 Ir"}, "top": {"eV_against_the_top_on_the_structures_mesh": 0.0, "parting_C4–H6_Å": 1.68, "bonded": "C to 2 Ir; H to 1 Si"}, "after": {"eV_against_the_top_on_the_structures_mesh": -0.31, "parting_C4–H6_Å": 2.86, "bonded": "C to 2 Ir; H to 1 Si"}}, "at_the_top": {"bonds_to_the_slab_Å": {"C1–Ir(s)": [1.96, 1.97], "H6–Si(s)": [1.6]}, "own_bonds_Å": {"C1–C2": 1.39, "C2–H3": 1.09, "C2–C4": 1.39, "C4–H5": 1.09, "C4–H7": 1.09}, "bader_charge_e": -0.57, "bader_charges_e": {"C1": -0.29, "C2": 0.02, "H3": 0.05, "C4": -0.02, "H5": 0.06, "H6": -0.44, "H7": 0.06}, "work_function_eV": {"clean": 4.95, "with_it": 4.54}, "d_band_centre_of_the_bonded_atoms_when_clean_eV": -2.11, "largest_move_of_a_slab_atom_Å": 0.35, "wavenumbers_cm-1": "594i 103 192 283 357 417 493 640 701 758 910 995 1070 1200 1238 1340 1432 1552 3025 3051 3120", "structure_Å": "C1 0.00 0.00 1.00; C2 -0.38 -0.25 2.31; H3 0.05 -1.11 2.83; C4 -1.51 0.37 2.83; H5 -1.77 1.38 2.50; H6 -2.73 -0.12 1.81; H7 -1.92 0.06 3.80; Ir(s) -0.78 0.99 -0.50; Ir(s) 1.25 -0.82 -0.28; Si(s) -2.88 -0.15 0.21"}}, "run_times": ["a search for a fragment's poses with the learned potential PET-MAD (103 atoms): 467 s on 16 vCPUs (AMD EPYC).", "a search for a step's saddles with the learned potential PET-MAD (103 atoms): 1,145 s on 16 vCPUs (AMD EPYC).", "rev-vdW-DF2 search for a saddle and its ends in our DFT code, with the learned potential PET-MAD choosing the steps (103 atoms): 2,835 s on 16 vCPUs (Intel Xeon).", "rev-vdW-DF2 relaxation of a slab in our DFT code (96 atoms): 55 s on 16 vCPUs (AMD EPYC).", "rev-vdW-DF2 single point on a slab in our DFT code, with a search for lower electronic states, 3 runs (96 to 103 atoms): 29 to 860 s each on 16 vCPUs (AMD EPYC, Intel Xeon).", "r²SCAN+rVV10 single point on a slab in our DFT code, with a search for lower electronic states, 2 runs (96 to 103 atoms): 116 to 177 s each on 16 vCPUs (AMD EPYC).", "optB88-vdW single point on a slab in our DFT code, with a search for lower electronic states, 2 runs (96 to 103 atoms): 31 to 64 s each on 16 vCPUs (AMD EPYC, Intel Xeon).", "RPBE single point on a slab in our DFT code, with a search for lower electronic states, 2 runs (96 to 103 atoms): 21 to 28 s each on 16 vCPUs (AMD EPYC).", "searches for saddles and their ends with a learned potential, and not DFT (103 atoms): 17 s on one shared H100.", "rev-vdW-DF2 force constants of an adsorbate by finite differences in our DFT code, 2 runs (103 atoms): 350 to 1,108 s each on 16 vCPUs (AMD EPYC, Intel Xeon)."]}